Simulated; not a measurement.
{"step": "MoF5* + SiI3* → MoF4* + SiFI3*", "face": "Mo₃Si(110)", "about": "Part of a network of reactions for the thermal atomic layer deposition of Mo3Si on itself. The slab was cut from the crystal at rev-vdW-DF2's lattice (a = 4.891 Å), and is 6.7 Å thick, with its lowest 44% of atoms held and Si outermost. In rev-vdW-DF2 it had the lowest surface energy of 15 endings of 5 low-index faces that aren't polar, each in its smallest cell, at chemical potentials midway between those of the film's equilibria with its two neighbouring solids. In rev-vdW-DF2's tests of this slab with Cl, CO and an adatom, a finer k-mesh than the energies' moved an energy of adsorption by up to 0.008 eV (0.5%), a wider cell (where the site was the same) by 0.005 eV (0.3%), and more held layers by 0.05 eV (3.1%), where the percentages are of those energies' mean size.", "method": "Plane-wave PAW DFT in our DFT code. rev-vdW-DF2 made the structures and vibrations, from starts that learned potentials proposed, and r²SCAN+rVV10, optB88-vdW and RPBE are single points on those structures. optB88-vdW is close kin to rev-vdW-DF2, so their agreement shows little, and RPBE has no dispersion, so it binds large fragments too weakly. A star marks what is adsorbed. Each fragment is alone in its cell on a clean face, where a film that grows is crowded and rough. Energies are electronic, with no zero-point energy unless they say so. The slab is Mo72Si36, with its lowest 48 atoms held, in a cell of 2.03 nm² by 25 Å, with a dipole correction. Its k-mesh is 2×2 shifted for structures and 2×2 shifted for energies, which are extrapolated from a Gaussian smearing of 0.2 eV. Each energy had a search for lower electronic states. rev-vdW-DF2's also tested for a magnet, and the other methods have spin only where it found one. Wavenumbers are with the slab held still, so by the reduced mass the stretch of a bond to one of its atoms is too low, by up to about half where that atom is much the lighter. Reactants and products are each at their lowest found, and apart, from runs that aren't among those timed here. For a metal complex that any cycle doses, a whole silane, H2, O2, O3 and N2O, that is only among the forms in which it lands from the gas. Atoms count as bonded within 1.22 times the sum of their covalent radii plus 0.1 Å, and hollows of different stacking aren't told apart.", "search": "The learned potential PET-MAD began 18 scans and 40 guesses with the bonds half made, and refined the lowest, which it also tried at 24 other places. Another learned potential climbed from 32 copies of the lowest tops. DFT tried 3 of the lowest paths, and a lower one may exist. Moves between sites and conformers are taken to be faster than the step. One calculator jumped between all these structures, which is the likely cause of any warning on its trajectory's energy.", "known_errors": ["Against 15 barriers of small molecules on Ru, Rh, Ir and NiAl, derived from measurements (three are those of functionals that match molecular beams, one of them RPBE), the mean absolute error was 0.41 eV (46% of the mean size) in rev-vdW-DF2, 0.50 (55%) in r²SCAN+rVV10, 0.35 (39%) in optB88-vdW and 0.16 (18%) in RPBE. On average rev-vdW-DF2 put the 7 from the gas 0.56 eV (77%) too low, the 5 splittings on the surface 0.29 eV (31%) too low and the 3 recombinations 0.28 eV (22%) too high. In rev-vdW-DF2, 29 differences between them of over 0.2 eV (0.87 on average) were 58% off, and 86% had the right sign. So rev-vdW-DF2 missed our pass mark (0.2 eV and 25%, with differences under 50% off and 85% right in sign). RPBE met it. Trends between faces are barely tested. No measured case had a halogen, a precursor or a large ligand, or was on Mo or a silicide.", "In all 26 whole reactions that were checked against tabulated enthalpies (of metal halides, carbonyls and RuO₄), all four methods put the way from the gaseous precursor to the film too far uphill, by a mean 1.6 to 1.9 eV a molecule (47% to 57% of the mean size). Their spread doesn't show this error, and how it's shared among the steps is unknown.", "A random 162 steps were searched again on PET-MAD alone, about three times as hard and from another seed. In rev-vdW-DF2 its top was over 0.1 eV lower (about 14% of a typical barrier) in 24, and that much higher in 11. Only 10 of the lower ones were converged saddles that lead to the products, and those were at most 0.5 eV lower.", "As a test of the program alone, VASP made r²SCAN+rVV10 single points on the same structures for 1099 steps of smaller fragments without spin. Its barriers differed from our DFT code's by a mean 0.004 eV (0.6% of their mean size), and by at most 0.03."], "outcome": "The top is a saddle that was converged on DFT's forces, with a negative curvature along its mode. DFT relaxations from its two sides gave the structures before and after it. Those could stop at 0.05 eV/Å, so either may be a shelf and no true minimum.", "top_above_the_reactants_eV": {"rev-vdW-DF2": 1.26, "r²SCAN+rVV10": 1.22, "optB88-vdW": 1.23, "RPBE": 1.41, "range": "0.19 eV, 15% of their mean size (0.04 eV without RPBE)"}, "reaction_energy_eV": {"rev-vdW-DF2": -0.71, "r²SCAN+rVV10": -0.63, "optB88-vdW": -0.68, "RPBE": -0.68, "range": "0.08 eV, 12% of their mean size (0.08 eV without RPBE)", "signs": "agree"}, "rates": {"about": "By transition-state theory, at kT/h over the highest in free energy of the top and the two sides, with no tunnelling, diffusion or count of equivalent paths. Where two fragments meet, a constant is per site, and is to be multiplied by both coverages. The adsorbate's atoms vibrate harmonically on a rigid slab, with imaginary modes and those under 50 cm⁻¹ raised to that, which understates the entropy of what is loosely bound.", "°C": [200, 300, 400], "forward": {"rev-vdW-DF2_zero_point_change_to_the_top_eV": -0.03, "rev-vdW-DF2_prefactor_over_the_top_at_300_°C_per_s": "3.7e+12", "log10_rate_constant_per_s": {"rev-vdW-DF2": [-0.6, 1.8, 3.4], "r²SCAN+rVV10": [-0.1, 2.1, 3.7], "optB88-vdW": [-0.3, 2.0, 3.6], "RPBE": [-2.1, 0.5, 2.3], "range": [2.0, 1.6, 1.4], "range_without_RPBE": [0.5, 0.3, 0.3]}}, "backward": {"rev-vdW-DF2_zero_point_change_to_the_top_eV": -0.02, "rev-vdW-DF2_prefactor_over_the_top_at_300_°C_per_s": "8.8e+11", "log10_rate_constant_per_s": {"rev-vdW-DF2": [-8.8, -5.2, -2.6], "r²SCAN+rVV10": [-7.6, -4.1, -1.7], "optB88-vdW": [-8.2, -4.7, -2.2], "RPBE": [-10.1, -6.2, -3.5], "range": [2.5, 2.1, 1.8], "range_without_RPBE": [1.2, 1.1, 0.9]}}}, "in_rev-vdW-DF2": {"apart": {"MoF5*": "Mo to 3 Mo and 3 Si; F to 1 Mo; F to 1 Si (×3)", "SiI3*": "Si to 1 Mo; I to 1 Mo (×2)", "MoF4*": "Mo to 3 Mo and 3 Si; F to 1 Si (×3)", "SiFI3*": "Si to 1 Si; I to 1 Mo (×3)"}, "along_the_path": {"before": {"eV_against_the_top_on_the_structures_mesh": -0.75, "parting_Mo1–F4_Å": 2.05, "forming_F4–Si8_Å": 2.92, "bonded": "Mo to 3 Mo and 3 Si; F to 1 Si (×3); F to 1 Mo; I to 1 Mo (×3); Si to 1 Si"}, "top": {"eV_against_the_top_on_the_structures_mesh": 0.0, "parting_Mo1–F4_Å": 2.2, "forming_F4–Si8_Å": 2.01, "bonded": "Mo to 3 Mo and 3 Si; F to 1 Si (×3); F to 1 Mo; Si to 1 Si; I to 1 Mo (×2)"}, "after": {"eV_against_the_top_on_the_structures_mesh": -1.76, "parting_Mo1–F4_Å": 5.54, "forming_F4–Si8_Å": 1.62, "bonded": "Mo to 3 Mo and 3 Si; F to 1 Si (×3); I to 1 Mo (×3); Si to 1 Si"}}, "at_the_top": {"bonds_to_the_slab_Å": {"Mo1–Mo(s)": [2.48, 3.08, 3.08], "Mo1–Si(s)": [2.87, 2.94, 2.94], "F3–Si(s)": [1.75], "F4–Mo(s)": [2.25], "F5–Si(s)": [1.72], "F6–Si(s)": [1.74], "Si8–Si(s)": [2.4], "I9–Mo(s)": [2.85], "I10–Mo(s)": [2.85]}, "own_bonds_Å": {"Mo1–F2": 1.89, "Mo1–F3": 2.24, "Mo1–F4": 2.2, "Mo1–F5": 2.22, "Mo1–F6": 2.24, "F4–Si8": 2.01, "I7–Si8": 2.54, "Si8–I9": 2.69, "Si8–I10": 2.69}, "bader_charge_e": -2.39, "bader_charges_e": {"Mo1": 1.44, "F2": -0.59, "F3": -0.83, "F4": -0.78, "F5": -0.84, "F6": -0.83, "I7": -0.36, "Si8": 1.0, "I9": -0.3, "I10": -0.3}, "work_function_eV": {"clean": 4.7, "with_it": 5.14}, "d_band_centre_of_the_bonded_atoms_when_clean_eV": -0.33, "largest_move_of_a_slab_atom_Å": 0.17, "wavenumbers_cm-1": "102i 20 35 45 48 75 86 102 105 108 114 120 128 148 158 159 169 206 216 240 247 266 267 302 326 367 446 453 485 595", "structure_Å": "Mo1 0.00 0.00 1.25; F2 -0.02 -0.01 3.14; F3 1.01 -1.96 1.65; F4 2.01 0.71 1.77; F5 -2.04 -0.73 1.74; F6 -0.45 2.16 1.65; I7 4.92 1.74 4.61; Si8 3.82 1.35 2.36; I9 2.71 3.80 2.32; I10 4.49 -1.25 2.32; Mo(s) -0.35 -1.42 -1.46; Mo(s) -1.16 0.88 -1.45; Mo(s) 1.69 0.60 -0.46; Si(s) 0.05 2.69 0.06; Si(s) 1.73 -2.06 0.06; Si(s) -2.48 -0.88 0.09; Si(s) 4.25 1.50 0.00; Mo(s) 2.64 3.56 -0.52; Mo(s) 4.29 -1.11 -0.52"}}, "notes": ["Whatever has over nine atoms other than H is in a wider cell than the rest. Each energy is taken against its own cell's clean slab."], "doubts": ["Some of these results are doubtful; see the notes after them."], "notes_on_the_results": {"doubts": ["MoF4* is 0.25 eV higher in rev-vdW-DF2 in the lowest pose found with no bond past the usual limit."]}, "run_times": ["a search for a fragment's poses with the learned potential PET-MAD (114 atoms): 1,771 s on 16 vCPUs (AMD EPYC).", "a search for a step's saddles with the learned potential PET-MAD (118 atoms): 2,275 s on 16 vCPUs (AMD EPYC).", "rev-vdW-DF2 search for a saddle and its ends in our DFT code, with the learned potential PET-MAD choosing the steps, 2 runs (118 atoms): 1,350 to 4,164 s each on 16 vCPUs (AMD EPYC).", "rev-vdW-DF2 relaxation of a slab in our DFT code (108 atoms): 55 s on 16 vCPUs (AMD EPYC).", "rev-vdW-DF2 single point on a slab in our DFT code, with a search for lower electronic states, 3 runs (108 to 118 atoms): 33 to 345 s each on 16 vCPUs (AMD EPYC).", "r²SCAN+rVV10 single point on a slab in our DFT code, with a search for lower electronic states, 2 runs (108 to 118 atoms): 122 to 509 s each on 16 vCPUs (AMD EPYC, Intel Xeon).", "optB88-vdW single point on a slab in our DFT code, with a search for lower electronic states, 2 runs (108 to 118 atoms): 48 to 75 s each on 16 vCPUs (AMD EPYC).", "RPBE single point on a slab in our DFT code, with a search for lower electronic states, 2 runs (108 to 118 atoms): 31 to 58 s each on 16 vCPUs (AMD EPYC, Intel Xeon).", "searches for saddles and their ends with a learned potential, and not DFT (118 atoms): 37 s on one shared H100.", "rev-vdW-DF2 force constants of an adsorbate by finite differences in our DFT code, 2 runs (118 atoms): 1,066 to 2,217 s each on 16 vCPUs (AMD EPYC, Intel Xeon)."]}